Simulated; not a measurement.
{"formula": "Cu3Mo2O9", "space_group": "P-1", "property": "altermagnetism and spin splitting", "method": {"name": "r²SCAN", "program": "dft", "known_error": "Its classing of a given order agreed with a second analysis for all 137 antiferromagnets in our tests, so it is as sure as the calculated order and structure."}, "notes": ["In the calculated order, spins are parallel out to 2.83 Å, and opposed in all of the Cu2–Cu3 pairs at 2.93 Å and in none of the Cu1–Cu3 pairs at 3.03 Å. An element's sites are numbered as they come in the structure. The real crystal's pattern can be another.", "The remaining notes are on the crystal's structure and ground state.", "r²SCAN can choose the wrong magnetic order, or give one to a crystal that really has none."], "caution": "The crystal's structure or ground state is in some doubt; see the notes after the results.", "values": {"is_altermagnet": false, "largest_spin_moment_within_a_sphere_μB": 0.65}, "measured": ["Measured on Cu3Mo2O9 (monoclinic P2_1/m, P21/m): ordered moment 0.74 μB (for Cu, 1.6 K, neutron powder diffraction).", "Measured on Cu3Mo2O9 (monoclinic P2_1/m, P21/m): ordered moment 0.5 μB (for Cu, 1.6 K, neutron powder diffraction).", "Measured on Cu3Mo2O9 (monoclinic P2_1/m, P21/m): ordered moment 0.57 μB (for Cu, 1.6 K, neutron powder diffraction)."], "structure": {"cell": {"a": 7.274, "b": 7.779, "c": 8.066, "alpha": 66.25, "beta": 89.91, "gamma": 66.54}, "sites": [["Cu", "2i", 0.0691, 0.1537, 0.4751], ["Cu", "2i", 0.1311, 0.7847, 0.9085], ["Cu", "2i", 0.2895, 0.905, 0.2689], ["Mo", "2i", 0.2042, 0.285, 0.8125], ["Mo", "2i", 0.4381, 0.3292, 0.2921], ["O", "2i", 0.0287, 0.0185, 0.3346], ["O", "2i", 0.1225, 0.5397, 0.7856], ["O", "2i", 0.0923, 0.2896, 0.6178], ["O", "2i", 0.1371, 0.1271, 0.0227], ["O", "2i", 0.2566, 0.5941, 0.1625], ["O", "2i", 0.3073, 0.1705, 0.3593], ["O", "2i", 0.3885, 0.7599, 0.8407], ["O", "2i", 0.4231, 0.6969, 0.5134], ["O", "2i", 0.4686, 0.1776, 0.8272]], "relaxed_in": "r²SCAN", "starting_structure": "a calculated one from the Materials Project"}, "ground_state": {"method": "r²SCAN", "program": "dft", "energy_above_hull_meV_per_atom": 2, "magnetic_order": "antiferromagnetic"}, "notes_on_the_results": {"notes": ["It isn't an altermagnet, since a translation takes one spin's atoms to the other's, which makes the two spins' bands the same at every k-point. None of the orders that were searched is one.", "The remaining notes are on the crystal's structure and ground state.", "Without a U, the gap in r²SCAN of a compound with moments on an open d shell can be several times too narrow."]}}